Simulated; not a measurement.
{"formula": "BeO", "space_group": "P6_3mc", "property": "a dopant's or impurity's charge states, levels and formation energy", "of": {"defect": "Ce on Be's site"}, "series": ["Guests on Be's site in BeO (P6_3mc)", "Ce on Be's site in different crystals"], "results": {"r²SCAN": {"method": {"name": "r²SCAN supercell at one k-point, searched from several starting structures in PBEsol, corrected for its size, and set against HSE06's band edges, with the energies of the states that are stable or nearly so from a larger supercell of 224 atoms", "program": "VASP 6.6.1 for the supercells and the alignment of the band edges, and our DFT code for the host's permittivities, gap in HSE06 and competing phases, with our own scripts for the search, the relaxations and the size correction", "known_error": "Levels of a 4f shell weren't checked against measurement. In r²SCAN, Eu's lay 1.1 and 2.9 eV nearer the valence band, in two crystals, than an empirical model of spectra puts them. Formation energies were checked only for 8 interstitial 3d metals in Si, and were 0.43 eV (16%) from measured ones on average, and mostly too low.", "formation_energies": "They are VASP's, all lowered by 0.07 eV, which is our DFT code's difference from it on single points at a charge of +1, each with its own elements. That is because VASP's PAW files here are lighter."}, "values": {"host_band_gap_in_HSE06_eV": 9.56, "stable_charges": [2, 1, 0, -1, -2, -3], "transition_levels": [{"charges": "+2/+1", "above_valence_band_eV": 3.24, "below_conduction_band_eV": 6.32}, {"charges": "+1/0", "above_valence_band_eV": 7.33, "below_conduction_band_eV": 2.23}, {"charges": "0/-1", "above_valence_band_eV": 8.49, "below_conduction_band_eV": 1.07}, {"charges": "-1/-2", "above_valence_band_eV": 8.84, "below_conduction_band_eV": 0.72}, {"charges": "-2/-3", "above_valence_band_eV": 9.01, "below_conduction_band_eV": 0.56}], "formation_energy_with_fermi_level_at_valence_band_top_eV": {"+2": -2.06, "+1": 1.19, "0": 8.52, "-1": 17.01, "-2": 25.85, "-3": 34.86, "-4": 44.8}, "formation_energy_with_fermi_level_in_mid_gap_eV": 5.97, "growth_for_these_energies": {"favours_the_defect": "most", "chemical_potentials_from_elements_at_0_K_eV": {"Ce": -0.45, "Be": -0.13}, "in_equilibrium_with": ["solid CeBe₁₃ from the Materials Project", "solid Ce₂O₃ from the Materials Project"]}, "unpaired_electrons": {"+2": 0, "+1": 1, "0": 2, "-1": 3, "-2": 2, "-3": 1}, "capture_of_a_carrier": {"charge_before": 2, "captures": "electron", "zero_phonon_line_eV": 6.32, "relaxation_energy_eV": 1.01, "mean_phonon_energy_meV": 109, "huang_rhys_factor": 9.3, "classical_barrier_to_nonradiative_capture_eV": 6.98, "emission_peak_if_radiative_eV": 5.31, "emission_width_at_300_K_eV": 0.79}}, "bader_charges": {"method": "Bader's partition of r²SCAN's density in our DFT code, on VASP's structures and spins, in units of e. They are usually much smaller than formal charges.", "doubt": "For this defect, or for many in silicon, our DFT code warned of the partition, or left some electrons in basins without a nucleus. So all these charges may be far off.", "by_the_cell's_charge": {"+2": {"guest": 2.31, "atom_that_it_replaces": 1.76, "nearest_neighbours": [{"element": "O", "count": 4, "mean_charge": -1.51, "in_the_perfect_crystal": -1.76}]}, "+1": {"guest": 1.98, "atom_that_it_replaces": 1.76, "nearest_neighbours": [{"element": "O", "count": 4, "mean_charge": -1.62, "in_the_perfect_crystal": -1.76}]}, "0": {"guest": 1.48, "atom_that_it_replaces": 1.76, "nearest_neighbours": [{"element": "O", "count": 5, "mean_charge": -1.69, "in_the_perfect_crystal": -1.76}]}, "−1": {"guest": 0.99, "atom_that_it_replaces": 1.76, "nearest_neighbours": [{"element": "Be", "count": 3, "mean_charge": 1.75, "in_the_perfect_crystal": 1.76}, {"element": "O", "count": 5, "mean_charge": -1.72, "in_the_perfect_crystal": -1.76}]}, "−2": {"guest": 1.05, "atom_that_it_replaces": 1.76, "nearest_neighbours": [{"element": "Be", "count": 2, "mean_charge": 1.71, "in_the_perfect_crystal": 1.76}, {"element": "O", "count": 5, "mean_charge": -1.71, "in_the_perfect_crystal": -1.76}]}, "−3": {"guest": 1.0, "atom_that_it_replaces": 1.76, "nearest_neighbours": [{"element": "Be", "count": 3, "mean_charge": 1.67, "in_the_perfect_crystal": 1.76}, {"element": "O", "count": 4, "mean_charge": -1.7, "in_the_perfect_crystal": -1.76}]}}}, "second_code": {"method": "Our DFT code repeated the stable states in r²SCAN as single points on VASP's structures and spins, with its own PAW files and its own energies of the elements. It then searched each for a lower electronic state, with the spin free and the atoms held. The structures, the band edges, any change in a larger supercell and any hydrogen-like estimate are taken from the first calculation, so those aren't checked.", "levels_above_valence_band": {"(+2/+1)": {"VASP_eV": 3.24, "dft_eV": 3.22, "difference_as_percent_of_the_gap": -0.2}, "(+1/0)": {"VASP_eV": 7.33, "dft_eV": 7.26, "difference_as_percent_of_the_gap": -0.7}, "(0/−1)": {"VASP_eV": 8.49, "dft_eV": 8.51, "difference_as_percent_of_the_gap": 0.2}, "(−1/−2)": {"VASP_eV": 8.84, "dft_eV": 8.83, "difference_as_percent_of_the_gap": -0.1}, "(−2/−3)": {"VASP_eV": 9.01, "dft_eV": 8.99, "difference_as_percent_of_the_gap": -0.2}}, "formation_energy_from_the_elements_in_mid_gap": {"VASP_eV": 5.72, "dft_eV": 5.65, "difference_as_percent": -1.2}, "search_by_charge": {"+2": "It found no state more than 0.05 eV lower.", "+1": "It found no state more than 0.05 eV lower.", "0": "It found no state more than 0.05 eV lower.", "−1": "It found no state more than 0.05 eV lower.", "−2": "It found no state more than 0.05 eV lower.", "−3": "It found no state more than 0.05 eV lower."}}, "g0w0": {"method": "Our DFT code ran G₀W₀ from r²SCAN, without spin–orbit coupling, on the host's own cell, with a k-mesh of 5×5×3, and on the defect's closed shells, with the supercell's 104 sites and one k-point. A closed shell's quasiparticle gives the level with the atoms held, and our own code corrects that for the cell's size, taking its charge as a point. VASP's energy of the relaxation that follows is added where an electron leaves, and subtracted where one arrives. A level that takes several electrons at once is the mean of its steps. These levels weren't converged in the cell's size or checked against measurements, and a d or f level can depend strongly on the functional from which G₀W₀ starts.", "host's_gap_eV": 11.27, "levels": {"(+2/+1)": {"r²SCAN's_level_as_percent_of_HSE06's_gap": 34, "G₀W₀'s_level_above_its_valence_band_eV": 3.49, "as_percent_of_its_gap": 31, "steps": [{"from_charge": 2, "to_charge": 1, "G₀W₀'s_level_with_the_atoms_held_eV": 4.53, "r²SCAN's_relaxation_energy_eV": 1.01, "change_in_a_larger_supercell_eV": -0.03}]}}}}, "HSE06": {"method": {"name": "HSE06 supercell at one k-point, with the atoms relaxed from where r²SCAN left them after a search in PBEsol, and corrected for its size, with r²SCAN's changes of energy in a larger supercell of 224 atoms", "program": "Our DFT code, after the semilocal runs in VASP 6.6.1, with our own scripts for the search, the relaxations and the size correction", "known_error": "Levels of a 4f shell weren't checked against measurement. In r²SCAN, Eu's lay 1.1 and 2.9 eV nearer the valence band, in two crystals, than an empirical model of spectra puts them."}, "values": {"host_band_gap_eV": 9.56, "stable_charges": [2, 1, 0, -1, -2, -3], "transition_levels": [{"charges": "+2/+1", "above_valence_band_eV": 2.81, "below_conduction_band_eV": 6.75}, {"charges": "+1/0", "above_valence_band_eV": 7.47, "below_conduction_band_eV": 2.1}, {"charges": "0/-1", "above_valence_band_eV": 8.22, "below_conduction_band_eV": 1.35}, {"charges": "-1/-2", "above_valence_band_eV": 8.47, "below_conduction_band_eV": 1.1}, {"charges": "-2/-3", "above_valence_band_eV": 8.83, "below_conduction_band_eV": 0.74}], "capture_of_a_carrier": {"charge_before": 2, "captures": "electron", "zero_phonon_line_eV": 6.75, "relaxation_energy_eV": 1.06, "mean_phonon_energy_meV": 106, "huang_rhys_factor": 10.0, "classical_barrier_to_nonradiative_capture_eV": 7.63, "emission_peak_if_radiative_eV": 5.69, "emission_width_at_300_K_eV": 0.8}}}, "DD-RSH-CAM": {"method": {"name": "DD-RSH-CAM supercell at one k-point, with the atoms relaxed from where r²SCAN left them after a search in PBEsol, and corrected for its size, with r²SCAN's changes of energy in a larger supercell of 224 atoms", "program": "Our DFT code, after the semilocal runs in VASP 6.6.1, with our own scripts for the search, the relaxations and the size correction", "known_error": "Levels of a 4f shell weren't checked against measurement. In r²SCAN, Eu's lay 1.1 and 2.9 eV nearer the valence band, in two crystals, than an empirical model of spectra puts them."}, "values": {"host_band_gap_eV": 11.66, "stable_charges": [2, 1, 0, -1, -2, -3, -4], "transition_levels": [{"charges": "+2/+1", "above_valence_band_eV": 4.22, "below_conduction_band_eV": 7.45}, {"charges": "+1/0", "above_valence_band_eV": 9.0, "below_conduction_band_eV": 2.66}, {"charges": "0/-1", "above_valence_band_eV": 9.66, "below_conduction_band_eV": 2.01}, {"charges": "-1/-2", "above_valence_band_eV": 9.89, "below_conduction_band_eV": 1.77}, {"charges": "-2/-3", "above_valence_band_eV": 10.35, "below_conduction_band_eV": 1.31}, {"charges": "-3/-4", "above_valence_band_eV": 11.56, "below_conduction_band_eV": 0.1}], "capture_of_a_carrier": {"charge_before": 2, "captures": "electron", "zero_phonon_line_eV": 7.45, "relaxation_energy_eV": 1.21, "mean_phonon_energy_meV": 108, "huang_rhys_factor": 11.2, "classical_barrier_to_nonradiative_capture_eV": 8.01, "emission_peak_if_radiative_eV": 6.23, "emission_width_at_300_K_eV": 0.87}}}}, "agreement": "The functionals r²SCAN, HSE06 and DD-RSH-CAM agree that this defect can turn positive (a donor level) or negative (an acceptor level), but not on its charges: in r²SCAN and HSE06 it is stable at a charge of +2, +1, 0, −1, −2 and −3; in DD-RSH-CAM at +2, +1, 0, −1, −2, −3 and −4. A level counts here however deep it is, and needn't dope the crystal. Of the levels that can be compared, (+2/+1) differs most: r²SCAN, HSE06 and DD-RSH-CAM put it 34%, 29% and 36% of the way up their gaps, and differ by 7% of the gap. These results aren't independent: the hybrids start from r²SCAN's structures and spins, or from each other's, and try no other charge, and r²SCAN takes HSE06's band edges.", "formation_energy_from_the_elements_in_mid_gap": {"about": "The guest comes from its element at 0 K, and any atom that it replaces returns to its own, so no compound limits their chemical potentials. The Fermi level is in the middle of HSE06's gap, and each method has its own lowest charge there. The elements have r²SCAN's structures and magnetic orders in each method, but for weak moments and moves worth under 0.05 eV, and any change that r²SCAN found in a larger supercell is added in each. Unless it's noted otherwise, the r²SCAN and rev-vdW-DF2 values are VASP's, shifted by our DFT code's difference from it on single points in r²SCAN. The HSE06 value comes from the same code and supercells as its levels, with no dispersion forces. The rev-vdW-DF2 value comes from single points in VASP on r²SCAN's structures and spins, at each charge within 0.5 eV of the lowest in r²SCAN. HSE06's and rev-vdW-DF2's formation energies haven't been checked against measurements. HSE06's value rests on elemental Ce, and a hybrid is poorly suited to a metal with partly filled d bands.", "r²SCAN": {"program": "VASP, shifted towards our DFT code", "charge": 1, "energy_eV": 5.65}, "HSE06": {"program": "our DFT code", "charge": 1, "energy_eV": 4.78, "by_charge_with_fermi_level_at_valence_band_top_eV": {"+2": -2.81, "+1": 0.0, "0": 7.46, "−1": 15.68, "−2": 24.15, "−3": 32.98}}, "rev-vdW-DF2": {"program": "VASP, shifted towards our DFT code", "charge": 1, "energy_eV": 6.23}, "agreement": {"on_the_sign": "they agree", "spread_eV": 1.45, "spread_as_percent_of_the_mean_size": 26}}, "explaining_quantities": {"about": "These are for the first supercell, and the charges that came out stable, except those whose energy is only an estimate. Each functional relaxes from the last one's structure, and stops once it's predicted to gain under 8 meV more (16 in r²SCAN, after its first step), so distances may be a few hundredths of an Å off its own minimum, or still the last one's. One k-point can split bonds that should be equal, by as much as 6% for a soft centre in a narrow gap, and so a splitting of that size doesn't show a real distortion. A guest's move off its site may be false too. Orbitals are Kohn–Sham ones at the supercell's one k-point, which misses the band edges, and count from that functional's own valence-band top with no correction for the cell's charge, so they aren't transition levels. The nearest atoms needn't all be bonded.", "host_band_edges_on_r²SCAN's_structure_with_the_mean_potentials_aligned": {"r²SCAN": {"valence_band_top_eV": 0.0, "conduction_band_bottom_eV": 8.57}, "HSE06": {"valence_band_top_eV": -0.89, "conduction_band_bottom_eV": 8.67}}, "host_static_permittivity_in_r²SCAN_principal_values": [6.7, 6.7, 7.5], "r²SCAN": {"moments_and_shares": "within VASP's atomic spheres", "nearest_atoms_of_the_replaced_atom_Å": {"O": [1.64, 1.64, 1.64, 1.65]}, "by_charge": {"+2": {"nearest_atoms_Å": {"O": [2.04, 2.05, 2.05, 2.05]}, "guest_off_its_site_Å": 0.02, "largest_move_of_a_host_atom_Å": 0.41, "the_cell's_moment_μB": 0, "highest_filled_orbital": {"eV": -0.29, "percent_on_the_guest": 0}, "lowest_empty_orbital": {"eV": 2.32, "percent_on_the_guest": 98}}, "+1": {"nearest_atoms_Å": {"O": [2.12, 2.13, 2.13, 2.13]}, "guest_off_its_site_Å": 0.04, "largest_move_of_a_host_atom_Å": 0.51, "the_cell's_moment_μB": 1, "moment_on_the_guest_μB": 0.95, "highest_filled_orbital": {"eV": 4.56, "percent_on_the_guest": 98}, "lowest_empty_orbital": {"eV": 5.63, "percent_on_the_guest": 98}}, "0": {"nearest_atoms_Å": {"O": [2.14, 2.14, 2.16, 2.21, 2.58]}, "guest_off_its_site_Å": 0.12, "largest_move_of_a_host_atom_Å": 0.55, "the_cell's_moment_μB": 2, "moment_on_the_guest_μB": 1.51, "highest_filled_orbital": {"eV": 6.9, "percent_on_the_guest": 91}, "lowest_empty_orbital": {"eV": 7.68, "percent_on_the_guest": 86}}, "-1": {"nearest_atoms_Å": {"O": [2.16, 2.17, 2.17, 2.27, 2.57], "Be": [2.57, 2.57, 2.61]}, "guest_off_its_site_Å": 0.23, "largest_move_of_a_host_atom_Å": 0.59, "the_cell's_moment_μB": 3, "moment_on_the_guest_μB": 1.77, "highest_filled_orbital": {"eV": 7.26, "percent_on_the_guest": 88}, "lowest_empty_orbital": {"eV": 8.02, "percent_on_the_guest": 89}}, "-2": {"nearest_atoms_Å": {"O": [2.16, 2.19, 2.19, 2.29, 2.63], "Be": [2.44, 2.45, 2.7]}, "guest_off_its_site_Å": 0.26, "largest_move_of_a_host_atom_Å": 0.67, "the_cell's_moment_μB": 2, "moment_on_the_guest_μB": 1.42, "highest_filled_orbital": {"eV": 7.05, "percent_on_the_guest": 93}, "lowest_empty_orbital": {"eV": 7.89, "percent_on_the_guest": 91}}, "-3": {"nearest_atoms_Å": {"O": [2.19, 2.19, 2.21, 2.33, 2.68], "Be": [2.42, 2.56, 2.57]}, "guest_off_its_site_Å": 0.34, "largest_move_of_a_host_atom_Å": 0.79, "the_cell's_moment_μB": 1, "moment_on_the_guest_μB": 0.97, "highest_filled_orbital": {"eV": 6.9, "percent_on_the_guest": 97}, "lowest_empty_orbital": {"eV": 7.84, "percent_on_the_guest": 91}}}}, "HSE06": {"moments_and_shares": "Hirshfeld's and Voronoi's, in our DFT code", "nearest_atoms_of_the_replaced_atom_Å": {"O": [1.64, 1.64, 1.64, 1.65]}, "by_charge": {"+2": {"nearest_atoms_Å": {"O": [2.04, 2.04, 2.04, 2.05]}, "guest_off_its_site_Å": 0.02, "largest_move_of_a_host_atom_Å": 0.41, "the_cell's_moment_μB": 0, "highest_filled_orbital": {"eV": -0.32, "percent_on_the_guest": 0}, "lowest_empty_orbital": {"eV": 4.15, "percent_on_the_guest": 93}}, "+1": {"nearest_atoms_Å": {"O": [2.11, 2.12, 2.12, 2.13]}, "guest_off_its_site_Å": 0.03, "largest_move_of_a_host_atom_Å": 0.5, "the_cell's_moment_μB": 1, "moment_on_the_guest_μB": 0.97, "highest_filled_orbital": {"eV": 3.64, "percent_on_the_guest": 93}, "lowest_empty_orbital": {"eV": 8.08, "percent_on_the_guest": 78}}, "0": {"nearest_atoms_Å": {"O": [2.13, 2.14, 2.19, 2.21, 2.59]}, "guest_off_its_site_Å": 0.12, "largest_move_of_a_host_atom_Å": 0.56, "the_cell's_moment_μB": 2, "moment_on_the_guest_μB": 1.53, "highest_filled_orbital": {"eV": 7.13, "percent_on_the_guest": 54}, "lowest_empty_orbital": {"eV": 8.83, "percent_on_the_guest": 38}}, "-1": {"nearest_atoms_Å": {"O": [2.19, 2.2, 2.2, 2.3, 2.55], "Be": [2.57, 2.58, 2.61]}, "guest_off_its_site_Å": 0.24, "largest_move_of_a_host_atom_Å": 0.63, "the_cell's_moment_μB": 3, "moment_on_the_guest_μB": 1.88, "highest_filled_orbital": {"eV": 7.29, "percent_on_the_guest": 39}, "lowest_empty_orbital": {"eV": 9.46, "percent_on_the_guest": 30}}, "-2": {"nearest_atoms_Å": {"O": [2.17, 2.19, 2.21, 2.35, 2.58], "Be": [2.44, 2.49, 2.67]}, "guest_off_its_site_Å": 0.36, "largest_move_of_a_host_atom_Å": 0.76, "the_cell's_moment_μB": 2, "moment_on_the_guest_μB": 1.44, "highest_filled_orbital": {"eV": 6.97, "percent_on_the_guest": 37}, "lowest_empty_orbital": {"eV": 9.12, "percent_on_the_guest": 31}}, "-3": {"nearest_atoms_Å": {"O": [2.18, 2.19, 2.23, 2.35, 2.66], "Be": [2.43, 2.55, 2.55]}, "guest_off_its_site_Å": 0.36, "largest_move_of_a_host_atom_Å": 0.8, "the_cell's_moment_μB": 1, "moment_on_the_guest_μB": 0.99, "highest_filled_orbital": {"eV": 6.53, "percent_on_the_guest": 21}, "lowest_empty_orbital": {"eV": 9.54, "percent_on_the_guest": 27}}}}, "DD-RSH-CAM": {"moments_and_shares": "Hirshfeld's and Voronoi's, in our DFT code", "nearest_atoms_of_the_replaced_atom_Å": {"O": [1.64, 1.64, 1.64, 1.65]}, "by_charge": {"+2": {"nearest_atoms_Å": {"O": [2.03, 2.03, 2.04, 2.04]}, "guest_off_its_site_Å": 0.01, "largest_move_of_a_host_atom_Å": 0.4, "the_cell's_moment_μB": 0, "highest_filled_orbital": {"eV": -0.36, "percent_on_the_guest": 0}, "lowest_empty_orbital": {"eV": 7.87, "percent_on_the_guest": 90}}, "+1": {"nearest_atoms_Å": {"O": [2.12, 2.12, 2.12, 2.12, 2.65]}, "guest_off_its_site_Å": 0.04, "largest_move_of_a_host_atom_Å": 0.5, "the_cell's_moment_μB": 1, "moment_on_the_guest_μB": 0.98, "highest_filled_orbital": {"eV": 2.42, "percent_on_the_guest": 93}, "lowest_empty_orbital": {"eV": 10.65, "percent_on_the_guest": 44}}, "0": {"nearest_atoms_Å": {"O": [2.16, 2.17, 2.19, 2.21, 2.62]}, "guest_off_its_site_Å": 0.05, "largest_move_of_a_host_atom_Å": 0.55, "the_cell's_moment_μB": 2, "moment_on_the_guest_μB": 1.5, "highest_filled_orbital": {"eV": 7.92, "percent_on_the_guest": 45}, "lowest_empty_orbital": {"eV": 10.89, "percent_on_the_guest": 41}}, "-1": {"nearest_atoms_Å": {"O": [2.2, 2.2, 2.22, 2.32, 2.55], "Be": [2.59, 2.61, 2.63]}, "guest_off_its_site_Å": 0.22, "largest_move_of_a_host_atom_Å": 0.63, "the_cell's_moment_μB": 3, "moment_on_the_guest_μB": 1.92, "highest_filled_orbital": {"eV": 8.04, "percent_on_the_guest": 40}, "lowest_empty_orbital": {"eV": 11.73, "percent_on_the_guest": 31}}, "-2": {"nearest_atoms_Å": {"O": [2.19, 2.19, 2.21, 2.36, 2.59], "Be": [2.45, 2.51, 2.67]}, "guest_off_its_site_Å": 0.36, "largest_move_of_a_host_atom_Å": 0.76, "the_cell's_moment_μB": 2, "moment_on_the_guest_μB": 1.46, "highest_filled_orbital": {"eV": 7.7, "percent_on_the_guest": 38}, "lowest_empty_orbital": {"eV": 11.32, "percent_on_the_guest": 31}}, "-3": {"nearest_atoms_Å": {"O": [2.2, 2.2, 2.21, 2.36, 2.68], "Be": [2.42, 2.57, 2.57]}, "guest_off_its_site_Å": 0.36, "largest_move_of_a_host_atom_Å": 0.79, "the_cell's_moment_μB": 1, "moment_on_the_guest_μB": 0.99, "highest_filled_orbital": {"eV": 7.25, "percent_on_the_guest": 22}, "lowest_empty_orbital": {"eV": 11.72, "percent_on_the_guest": 23}}, "-4": {"nearest_atoms_Å": {"O": [2.13, 2.13, 2.13, 2.33], "Be": [2.5, 2.51, 2.51]}, "guest_off_its_site_Å": 0.26, "largest_move_of_a_host_atom_Å": 0.81, "the_cell's_moment_μB": 0, "highest_filled_orbital": {"eV": 6.24, "percent_on_the_guest": 23}, "lowest_empty_orbital": {"eV": 11.46, "percent_on_the_guest": 68}}}}}, "structure": {"host": {"relaxed_in": "r²SCAN", "relaxed_by": "our DFT code", "cell": {"a": 2.691, "c": 4.371}, "sites": [["Be", "2b", "1/3", "2/3", 0], ["O", "2b", "1/3", "2/3", 0.3777]], "starting_structure": "a measured one from the Crystallography Open Database"}, "defect_in_r²SCAN": {"supercell_vectors_Å": [[6.727, 6.991, 0.0], [-2.691, 9.321, 0.0], [4.036, 2.33, 8.741]], "the_16_nearest_atoms_from_the_guest_by_charge_Å": {"+2": [["O", 1.67, -0.97, -0.68], ["O", -0.02, 1.93, -0.67], ["O", -1.68, -0.96, -0.66], ["O", -0.02, 0.0, 2.05], ["O", -0.01, 0.0, -2.59], ["Be", 1.41, -2.46, -0.01], ["Be", 1.4, 2.47, -0.01], ["Be", 2.85, -0.03, -0.01], ["Be", -1.47, -0.83, -2.3], ["Be", 1.41, -0.83, 2.34], ["Be", -2.85, 0.0, -0.01], ["Be", -0.02, 1.68, -2.31], ["Be", -1.47, -2.46, 0.0], ["Be", 1.45, -0.84, -2.32], ["Be", -0.02, 1.66, 2.34], ["Be", -1.42, 2.49, -0.01]], "+1": [["O", -0.02, -0.01, 2.12], ["O", 1.72, -1.01, -0.74], ["O", -1.74, -1.0, -0.72], ["O", -0.02, 2.0, -0.74], ["O", -0.01, 0.0, -2.66], ["Be", 1.39, -0.82, 2.31], ["Be", -0.02, 1.62, 2.31], ["Be", 1.42, -2.44, -0.06], ["Be", 1.38, 2.46, -0.06], ["Be", 2.83, -0.05, -0.05], ["Be", -1.43, -0.82, 2.31], ["Be", -2.84, -0.03, -0.06], ["Be", -1.4, 2.48, -0.06], ["Be", -1.47, -2.44, -0.05], ["Be", -1.46, -0.84, -2.31], ["Be", -0.02, 1.68, -2.32]], "0": [["O", 0.03, 2.06, -0.57], ["O", -1.77, -1.06, -0.56], ["O", 1.8, -1.04, -0.57], ["O", 0.02, -0.01, 2.21], ["O", 0.04, -0.02, -2.58], ["Be", -1.43, -0.84, -2.13], ["Be", 0.01, 1.66, -2.14], ["Be", 1.48, -0.85, -2.15], ["Be", -2.81, -0.04, 0.1], ["Be", -1.35, 2.47, 0.11], ["Be", 1.42, 2.44, 0.11], ["Be", 1.45, -2.43, 0.11], ["Be", -1.44, -2.45, 0.12], ["Be", 2.84, -0.06, 0.11], ["Be", -1.36, -0.81, 2.43], ["Be", 0.02, 1.59, 2.43]], "-1": [["O", -1.84, -1.06, -0.43], ["O", 0.01, 2.13, -0.43], ["O", 1.84, -1.06, -0.45], ["O", 0.0, 0.0, 2.27], ["O", 0.02, -0.01, -2.57], ["Be", -1.41, -0.81, -1.99], ["Be", 0.0, 1.63, -1.99], ["Be", 1.43, -0.83, -2.02], ["Be", -2.81, -0.01, 0.23], ["Be", 1.42, -2.42, 0.23], ["Be", 1.4, 2.45, 0.23], ["Be", -1.37, 2.46, 0.23], ["Be", -1.44, -2.42, 0.23], ["Be", 2.82, -0.04, 0.23], ["Be", 1.37, -0.8, 2.51], ["Be", -1.37, -0.79, 2.51]], "-2": [["O", 1.82, -1.07, -0.49], ["O", 0.02, 2.16, -0.31], ["O", -1.87, -1.1, -0.31], ["O", -0.04, 0.01, 2.29], ["Be", -0.11, 1.53, -1.9], ["Be", -1.39, -0.67, -1.9], ["O", 0.19, -0.14, -2.62], ["Be", 1.49, -0.87, -2.07], ["Be", 1.41, -2.42, 0.24], ["Be", 2.81, -0.07, 0.23], ["Be", -2.82, -0.03, 0.29], ["Be", -1.38, 2.48, 0.3], ["Be", 1.4, 2.47, 0.27], ["Be", -1.47, -2.45, 0.28], ["Be", 1.34, -0.79, 2.52], ["Be", -0.01, 1.58, 2.54]], "-3": [["O", -0.09, 2.16, -0.34], ["O", -1.92, -0.99, -0.34], ["O", 1.91, -1.1, -0.13], ["O", -0.01, 0.01, 2.33], ["Be", 1.49, -0.87, -1.69], ["Be", -0.05, 1.66, -1.95], ["Be", -1.48, -0.78, -1.95], ["O", -0.54, 0.3, -2.61], ["Be", 1.31, 2.46, 0.34], ["Be", -1.52, -2.36, 0.34], ["Be", 1.41, -2.45, 0.41], ["Be", -0.01, -2.32, -1.66], ["Be", 2.02, 1.14, -1.66], ["Be", 2.84, -0.03, 0.41], ["Be", -2.88, 0.01, 0.32], ["Be", -1.43, 2.51, 0.33]]}}}, "notes": {"on all the methods": ["Charges from +2 to −4 were calculated, in a supercell of 104 atoms whose images lie 9.7 Å apart. There, at one mean-value k-point, away from Γ, VASP relaxed 105 defect structures with PBEsol, and then, with r²SCAN, the best at each charge that the defect held. A relaxation stops, often at its first step in the second functional, once it is predicted to gain under 4 meV more in the first or 8 meV in the second (16 after its first step), and that gain is counted. One that runs out of steps may have up to 50 meV left. The size correction (after Kumagai and Oba) uses a static permittivity of 6.7 to 7.5 by axis. Of the structures in PBEsol, 68 began from random distortions, at charges of +2, +1, 0, −1, −2, −3 and −4. Where PBEsol left other forms near the best there, the lowest few were relaxed in r²SCAN too. Last, two in PBEsol began from the best structure of a nearby charge. That stage found no clearly lower state that is counted.", "Only the nearest neighbours are listed, so longer bonds may be left out.", "Every value leaves out spin–orbit coupling, which in r²SCAN hardly changes the host's gap.", "The host was relaxed with its symmetry kept. On a coarser k-mesh that both codes took, VASP's gap with the supercell's PAW files differs from our DFT code's in HSE06 by +0.000 eV (+0.0%), and in DD-RSH-CAM by −0.006 eV (−0.1%).", "DD-RSH-CAM's share of exact exchange comes from the electronic permittivity in r²SCAN, and wasn't made self-consistent. Fitted to the screening in the random-phase approximation on r²SCAN's bands, its inverse range is 1.55 Å⁻¹.", "The search can still miss a lower structure. In 91 settled defects of a random sample, twelve further random starting structures at each charge that they held lowered the least energy at some Fermi level by over 0.1 eV in 11, in r²SCAN's first supercell. The median of those falls was 0.4 eV (17% of the gap), and the largest 1.9 eV. Counting unstable charges too, 27 of 424 states fell by over 0.1 eV. This record's values include no such further random structures.", "To scale any error here, 0.1 eV is 1% of this crystal's gap in HSE06. The tests and other runs of ours that the methods' notes cite mostly used earlier builds of the programs."], "on r²SCAN": ["Aligned by the mean electrostatic potential, HSE06's valence-band top lies 0.89 eV below r²SCAN's, and its conduction-band bottom 0.10 eV above r²SCAN's, whose gap is 8.57 eV with the supercell's settings. Unless it is said below, a deep level stays put while those edges move, so its depth changes by that edge's shift.", "With r²SCAN, VASP also relaxed the states that are stable or nearly so in a larger supercell, of 224 atoms whose images lie 12.5 Å apart, and corrected them likewise. That changed their energies by −0.22 eV at +2, −0.25 eV at +1, −0.25 eV at 0, −0.32 eV at −1, −0.33 eV at −2 and −0.58 eV at −3. The results include those changes, while the structures and the relaxation that follows a capture are the first cell's. Any other charge takes the change of the nearest one that was repeated. Counting from the valence-band top, the first cell alone gave (+2/+1) at 3.27 eV; (+1/0) at 7.33 eV; (0/−1) at 8.56 eV; (−1/−2) at 8.85 eV; (−2/−3) at 9.26 eV. A still larger cell might move (−2/−3) and the formation energy by up to as much again, either way. For the charge −3 the larger cell seems to have fallen into a lower form. Relaxed again in r²SCAN from DD-RSH-CAM's structure, the first cell reaches a like one, 0.05 eV below its earlier state. So at that charge r²SCAN's structure, orbitals and any capture are that form's, as are any single points on it, while its energy is still the larger cell's.", "At a charge of +2, it has 4 O at 2.05 Å, where Be had 4 O at 1.64 Å. At a charge of +1, with one unpaired electron and 96% of the atoms' spin on one Ce, it has 4 O at 2.13 Å, where Be had 4 O at 1.64 Å. At a charge of 0, with two unpaired electrons and 92% of the atoms' spin on one Ce, it has 5 O at 2.14 to 2.58 Å, where Be had 5 O at 1.64 to 2.72 Å. At a charge of −1, with three unpaired electrons and 83% of the atoms' spin on one Ce, it has 5 O at 2.16 to 2.57 Å and 3 Be at 2.57 to 2.61 Å, where Be had 5 O at 1.64 to 2.72 Å and 3 Be at 2.68 Å. At a charge of −2, with two unpaired electrons and 85% of the atoms' spin on one Ce, it has 5 O at 2.16 to 2.63 Å and 2 Be at 2.44 Å, where Be had 5 O at 1.64 to 2.72 Å, and lies 0.3 Å off the site.", "At a charge of −4 it or the atoms near it can rearrange, but the best such structure that was found misses being stable by 0.38 eV where it comes nearest: it has 4 O at 2.13 to 2.28 Å and 3 Be at 2.49 Å, where Be had 4 O at 1.64 Å and 3 Be at 2.68 Å, and 3 Be atoms have moved 0.8 Å towards the defect's site.", "At a charge of +2 the defect can capture an electron from the conduction-band bottom, which frees 6.32 eV. The atoms then move, by 0.9 amu^½ Å in mass-weighted distance, and give 1.01 eV to phonons, so the emission peaks at 5.31 eV. Of that relaxation, 0.41 eV is the correction for the cell's size, mostly for the ions' polarisation beyond it. The motion and its forces are only those within the cell. By the forces that set off that motion, the phonons' mean energy is 109 meV, and so the Huang–Rhys factor is 9.3. That makes the band 0.78 eV wide at half its height in the cold, and 0.79 eV at 300 K. The two states' parabolas cross 7.0 eV up, which is the classical barrier to capture without light. Any error in HSE06's gap passes into these energies. Stiff modes rule the phonons' mean energy, so the Huang–Rhys factor is a lower bound. This isn't the light of a transition within Ce's own d or f shells, which wasn't calculated. In our tests of an earlier version of this method in GaN, emission peaks were 0.15 to 0.9 eV too low, or 4 to 26% of its gap.", "Where Ce has a partly filled d or f shell, its levels are less sure, since r²SCAN misplaces such a shell. Spin–orbit coupling is left out, though it is strong in the f shell of Ce.", "O₂ is taken as no richer than at 1000 K and 1 bar, and all else is at 0 K. With the Fermi level less than 1.03 eV above the valence-band top its energy is below zero, so it would form until it had pushed the Fermi level back.", "The size correction reaches 2.5 eV in the first supercell, so the energy at a charge of +2 and −4 is less sure. The charge −2 is stable by only 0.08 eV, which is within this method's error, so it may not be stable at all. Its structure at a charge of −3 isn't described here, and may differ by bonds that are broken or made. HSE06 often makes so wide a gap too narrow, by a few tenths of an eV or, in the widest, by over 2 eV, so levels may lie further from one edge or both than is given, and one just inside the true gap may be missed. The edges' error also passes into the formation energies of charged states, and of those with a shallow or localised carrier.", "The chemical potentials rest on energies at 0 K in r²SCAN, by our DFT code, of the elements, the host and any competing phases, each relaxed within its symmetry and searched for lower magnetic states in small cells. Those phases were picked from lists of known and predicted crystals by earlier calculations and learned potentials' estimates, so one may have been missed. Unmeasured cells that seem to be only the host with a little of the guest weren't counted."], "on HSE06": ["Our DFT code then relaxed the perfect cell and seven of the defect's structures in HSE06, on the same lattice. The perfect cell's atoms hardly moved. The valence-band top and the gap of 9.56 eV are HSE06's by our DFT code for the crystal's own cell, whose atoms were relaxed likewise, but on a k-mesh and with its symmetry kept. That hardly changed the gap.", "At each structure's end our DFT code searched for a lower electronic state, with the net spin free. The atoms were held in that search, so it can miss a state that is lower only once they have moved. For the states that count it found none more than 0.03 eV lower.", "With r²SCAN, VASP also relaxed the states that are stable or nearly so in a larger supercell, of 224 atoms whose images lie 12.5 Å apart, and corrected them likewise. That changed their energies by −0.22 eV at +2, −0.25 eV at +1, −0.25 eV at 0, −0.32 eV at −1, −0.33 eV at −2 and −0.58 eV at −3. HSE06 wasn't run in that cell, and its energies at those charges are given the same changes. A still larger cell might move a level by up to as much again, either way. Any other charge takes the change of the nearest one that was repeated.", "As the Fermi level rises through the gap, the defect's charge goes from +2 to +1, then 0, then −1, then −2, then −3. (+2/+1) lies 2.81 eV above the valence-band top and 6.75 eV below the conduction-band bottom. (+1/0) lies 7.47 eV above the valence-band top and 2.10 eV below the conduction-band bottom. (0/−1) lies 8.22 eV above the valence-band top and 1.35 eV below the conduction-band bottom. (−1/−2) lies 8.47 eV above the valence-band top and 1.10 eV below the conduction-band bottom. (−2/−3) lies 8.83 eV above the valence-band top and 0.74 eV below the conduction-band bottom.", "Counting from the valence-band top, the study from r²SCAN's energies, in the same gap, has (+2/+1) at 3.24 eV; (+1/0) at 7.33 eV; (0/−1) at 8.49 eV; (−1/−2) at 8.84 eV; (−2/−3) at 9.01 eV.", "At a charge of +2, it has 4 O at 2.04 Å, where Be had 4 O at 1.64 Å. At a charge of +1, with one unpaired electron and 96% of the atoms' spin on one Ce, it has 4 O at 2.12 Å, where Be had 4 O at 1.64 Å. At a charge of 0, with two unpaired electrons and 77% of the atoms' spin on one Ce, it has 5 O at 2.13 to 2.59 Å, where Be had 5 O at 1.64 to 2.72 Å. At a charge of −1, with three unpaired electrons and 63% of the atoms' spin on one Ce, it has 5 O at 2.19 to 2.55 Å and 3 Be at 2.57 to 2.61 Å, where Be had 5 O at 1.64 to 2.72 Å and 3 Be at 2.68 Å. At a charge of −2, with two unpaired electrons and 71% of the atoms' spin on one Ce, it has 5 O at 2.17 to 2.58 Å and 2 Be at 2.44 to 2.49 Å, where Be had 5 O at 1.64 to 2.72 Å and 1 Be at 2.68 Å, and lies 0.4 Å off the site, and one Be atom has moved 0.8 Å towards the defect's site.", "At a charge of −4 it can rearrange, but the best such structure that was found misses being stable by 0.52 eV where it comes nearest: it has 4 O at 2.13 to 2.30 Å and 3 Be at 2.49 Å, where Be had 4 O at 1.64 Å and 3 Be at 2.68 Å, and 3 Be atoms have moved 0.8 Å towards the defect's site.", "The defect's own relaxation in HSE06 gained 0.01 eV at +2, 0.02 eV at +1, 0.03 eV at 0, 0.11 eV at −1, 0.21 eV at −2, 0.04 eV at −3 and 0.04 eV at −4.", "At a charge of +2 the defect can capture an electron from the conduction-band bottom, which frees 6.75 eV. The atoms then move, by 0.9 amu^½ Å in mass-weighted distance, and give 1.06 eV to phonons, so the emission peaks at 5.69 eV. Of that relaxation, 0.44 eV is the correction for the cell's size, mostly for the ions' polarisation beyond it. The motion and its forces are only those within the cell. By the forces that set off that motion, the phonons' mean energy is 106 meV, and so the Huang–Rhys factor is 10.0. That makes the band 0.79 eV wide at half its height in the cold, and 0.80 eV at 300 K. The two states' parabolas cross 7.6 eV up, which is the classical barrier to capture without light. Any error in HSE06's gap passes into these energies. Stiff modes rule the phonons' mean energy, so the Huang–Rhys factor is a lower bound. This isn't the light of a transition within Ce's own d or f shells, which wasn't calculated. This hybrid's light, as it's calculated here, wasn't checked against measurement.", "Where Ce has a partly filled d or f shell, its levels are less sure, since its starting structures and spins come from semilocal functionals, and a hybrid too can misplace such a shell. Spin–orbit coupling is left out, though it is strong in the f shell of Ce.", "HSE06 often makes so wide a gap too narrow, by a few tenths of an eV or, in the widest, by over 2 eV, so levels may lie further from one edge or both than is given, and one just inside the true gap may be missed."], "on DD-RSH-CAM": ["Our DFT code then relaxed the perfect cell and seven of the defect's structures in DD-RSH-CAM, on the same lattice. The perfect cell's atoms hardly moved. The valence-band top and the gap of 11.66 eV are DD-RSH-CAM's by our DFT code for the crystal's own cell, whose atoms were relaxed likewise, but on a k-mesh and with its symmetry kept. That narrowed the gap by 0.01 eV. DD-RSH-CAM's share of exact exchange falls from 100% at short range to 34% at long range, which is the inverse of the crystal's electronic permittivity, and is half way between at 0.3 Å.", "At each structure's end our DFT code searched for a lower electronic state, with the net spin free. The atoms were held in that search, so it can miss a state that is lower only once they have moved. For the states that count it found none more than 0.03 eV lower.", "With r²SCAN, VASP also relaxed the states that are stable or nearly so in a larger supercell, of 224 atoms whose images lie 12.5 Å apart, and corrected them likewise. That changed their energies by −0.22 eV at +2, −0.25 eV at +1, −0.25 eV at 0, −0.32 eV at −1, −0.33 eV at −2 and −0.58 eV at −3. DD-RSH-CAM wasn't run in that cell, and its energies at those charges are given the same changes. A still larger cell might move a level by up to as much again, either way. Any other charge takes the change of the nearest one that was repeated. An exception is a charge of −3, where DD-RSH-CAM's energy is changed by −0.53 eV instead. There the larger cell seems to have fallen into a lower form that DD-RSH-CAM's cell already has, and whose gain would otherwise count twice. Relaxed in r²SCAN from DD-RSH-CAM's structure, and corrected likewise, the first cell too ends below its earlier energy, by at least the part that is left out.", "As the Fermi level rises through the gap, the defect's charge goes from +2 to +1, then 0, then −1, then −2, then −3, then −4. (+2/+1) lies 4.22 eV above the valence-band top and 7.45 eV below the conduction-band bottom. (+1/0) lies 9.00 eV above the valence-band top and 2.66 eV below the conduction-band bottom. (0/−1) lies 9.66 eV above the valence-band top and 2.01 eV below the conduction-band bottom. (−1/−2) lies 9.89 eV above the valence-band top and 1.77 eV below the conduction-band bottom. (−2/−3) lies 10.35 eV above the valence-band top and 1.31 eV below the conduction-band bottom. (−3/−4) lies 11.56 eV above the valence-band top and 0.10 eV below the conduction-band bottom.", "Counting from the valence-band top, the study from r²SCAN's energies, in HSE06's gap of 9.6 eV, has (+2/+1) at 3.24 eV; (+1/0) at 7.33 eV; (0/−1) at 8.49 eV; (−1/−2) at 8.84 eV; (−2/−3) at 9.01 eV. That puts (+2/+1) 6.32 eV, (+1/0) 2.23 eV, (0/−1) 1.07 eV, (−1/−2) 0.72 eV and (−2/−3) 0.56 eV below HSE06's conduction-band bottom.", "At a charge of +2, it has 4 O at 2.03 Å, where Be had 4 O at 1.64 Å. At a charge of +1, with one unpaired electron and 97% of the atoms' spin on one Ce, it has 4 O at 2.12 Å, where Be had 4 O at 1.64 Å. At a charge of 0, with two unpaired electrons and 75% of the atoms' spin on one Ce, it has 5 O at 2.16 to 2.62 Å, where Be had 5 O at 1.64 to 2.72 Å. At a charge of −1, with three unpaired electrons and 64% of the atoms' spin on one Ce, it has 5 O at 2.20 to 2.55 Å and 3 Be at 2.59 to 2.63 Å, where Be had 5 O at 1.64 to 2.72 Å and 3 Be at 2.68 Å. At a charge of −2, with two unpaired electrons and 72% of the atoms' spin on one Ce, it has 5 O at 2.19 to 2.59 Å and 2 Be at 2.45 to 2.51 Å, where Be had 5 O at 1.64 to 2.72 Å and 1 Be at 2.68 Å, and lies 0.4 Å off the site, and one Be atom has moved 0.8 Å towards the defect's site.", "The defect's own relaxation in DD-RSH-CAM gained 0.02 eV at +2, 0.02 eV at +1, 0.10 eV at 0, 0.17 eV at −1, 0.34 eV at −2, 0.08 eV at −3 and 0.20 eV at −4.", "At a charge of +2 the defect can capture an electron from the conduction-band bottom, which frees 7.45 eV. The atoms then move, by 1.0 amu^½ Å in mass-weighted distance, and give 1.21 eV to phonons, so the emission peaks at 6.23 eV. Of that relaxation, 0.44 eV is the correction for the cell's size, mostly for the ions' polarisation beyond it. The motion and its forces are only those within the cell. By the forces that set off that motion, the phonons' mean energy is 108 meV, and so the Huang–Rhys factor is 11. That makes the band 0.85 eV wide at half its height in the cold, and 0.87 eV at 300 K. The two states' parabolas cross 8.0 eV up, which is the classical barrier to capture without light. Any error in DD-RSH-CAM's gap passes into these energies. Stiff modes rule the phonons' mean energy, so the Huang–Rhys factor is a lower bound. This isn't the light of a transition within Ce's own d or f shells, which wasn't calculated. This hybrid's light, as it's calculated here, wasn't checked against measurement.", "Where Ce has a partly filled d or f shell, its levels are less sure, since its starting structures and spins come from semilocal functionals, and a hybrid too can misplace such a shell. Spin–orbit coupling is left out, though it is strong in the f shell of Ce. That near the conduction-band bottom, and at so high a charge, (−3/−4) may not lie in the gap at all, given the error of the correction for the cell's size.", "The charge −1 is stable by only 0.12 eV, which is within this method's error, so it may not be stable at all. In our tests on oxides of Zn, Cd or main-group metals, DD-RSH-CAM's gap was usually wider than the measured one, in nine of them by 0.7 eV on average. So this gap may be too wide, and levels may lie nearer one edge or both than is given."]}, "run_times": ["HSE06 single point, with a search for lower states, in our DFT code, 2 runs (104 atoms): 123 to 1,717 s each on 8 vCPUs (AMD EPYC, Intel Xeon).", "HSE06 relaxation, with a search for lower states, in our DFT code, 8 runs (104 atoms): 61 to 2,501 s each on 8 vCPUs (AMD EPYC, Intel Xeon).", "HSE06 band edges of the host in our DFT code, 2 runs (4 atoms): 5 to 6 s each on 16 vCPUs (AMD EPYC).", "HSE06 relaxation of the host's own cell in our DFT code (4 atoms): 7 s on 8 vCPUs (AMD EPYC).", "DD-RSH-CAM single point, with a search for lower states, in our DFT code, 2 runs (104 atoms): 230 to 3,916 s each on 8 vCPUs (AMD EPYC, Intel Xeon).", "DD-RSH-CAM relaxation, with a search for lower states, in our DFT code, 8 runs (104 atoms): 119 to 9,526 s each on 8 vCPUs (AMD EPYC, Intel Xeon).", "DD-RSH-CAM band edges of the host in our DFT code (4 atoms): 6 s on 16 vCPUs (AMD EPYC).", "DD-RSH-CAM relaxation of the host's own cell in our DFT code (4 atoms): 14 s on 8 vCPUs (AMD EPYC).", "DD-RSH-CAM band edges of the host in our DFT code (4 atoms): 28 s on 8 vCPUs (Intel Xeon).", "HSE06 single point of a reference in our DFT code, 2 runs (1 to 2 atoms): 10 to 25 s each on 8 vCPUs (AMD EPYC).", "r²SCAN single point, with a search for lower states, in our DFT code, 7 runs (104 atoms): 68 to 212 s each on 8 vCPUs (AMD EPYC, Intel Xeon).", "r²SCAN single point of a reference in our DFT code, 2 runs (1 to 2 atoms): 3 s each on 8 vCPUs (AMD EPYC).", "G₀W₀ of the host in our DFT code (4 atoms): 12 s on 16 vCPUs (Intel Xeon).", "G₀W₀ of a doped supercell in our DFT code (104 atoms): 150 s on 16 vCPUs (Intel Xeon)."]}